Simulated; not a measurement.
{"formula": "SmTbO2Br2", "space_group": "P4mm", "property": "relaxed structure and formation energy", "method": {"name": "r²SCAN+rVV10", "program": "our DFT code", "known_error": "On layered crystals in our tests, it missed measured formation enthalpies by 0.08 eV per atom and volumes by 1.9% on average. Its competing phases and elements may have used any of our builds. Put on one zero, their energies agreed within 0.13 meV per atom in nine of ten, but about one magnetic run in fifty ended in another state."}, "notes": ["A learned potential took the relaxation's first steps, and DFT finished it. No distortion of lower symmetry was looked for, except any that an order of spins or orbitals brings, so the crystal may be unstable against one.", "The hull is built from a list of measured and predicted phases of these elements, in the same method. Most of those were relaxed by a learned potential and then loosely by DFT, which in a few left the potential's cell as it was.", "A label such as Br1 counts that element's sites, in the structure's order.", "Our list of phases has no other structure of this formula, so none was compared.", "Sm and Tb are calculated as trivalent, with their 4f electrons held in the core, so those moments and levels are left out. Their PAW files are pslibrary's, regenerated with an added f projector that was set by agreement with VASP.", "The gap in r²SCAN+rVV10 is usually too narrow, unless a real 4f level lies inside it."], "values": {"formation_energy_eV_per_atom": -3.272, "energy_above_hull_meV_per_atom": 3, "band_gap_eV": 4.81, "gap_is_direct": true, "least_direct_gap_eV": 4.81, "density_g_per_cm3": 6.82, "volume_Å3_per_atom": 20.34, "magnetic_order_without_4f_moments": "none", "dimensions_of_bonding": 2, "is_polar": true, "nearest_neighbours_Å": {"Tb–O": 2.24, "Sm–O": 2.28, "Sm–Br": 3.17, "Tb–Br": 3.19}, "neighbours": {"Sm": "4 O at 2.28 Å and 4 Br at 3.17 Å [1 more Br at 3.92 Å]", "Tb": "4 O at 2.24 Å and 4 Br at 3.19 Å [1 more Br at 3.90 Å]", "O": "2 Tb at 2.24 Å and 2 Sm at 2.28 Å", "Br1": "4 Tb at 3.19 Å", "Br2": "4 Sm at 3.17 Å"}, "shortest_distances_of_other_pairs_Å": {"Sm–Tb": 3.59, "Sm–Sm": 3.89, "Tb–Tb": 3.89}, "lowest_mixture_of_other_formulas": [{"formula": "SmOBr", "space_group": "P4/nmm", "share_of_atoms": 0.5, "formation_energy_eV_per_atom": -3.251, "structure_is_from": "the Materials Project"}, {"formula": "TbOBr", "space_group": "P4/nmm", "share_of_atoms": 0.5, "formation_energy_eV_per_atom": -3.299, "structure_is_by_analogy": true}], "energy_above_that_mixture_meV_per_atom": 3}, "structure": {"cell": {"a": 3.888, "c": 8.074}, "sites": [["Sm", "1a", 0, 0, 0], ["Tb", "1b", 0.5, 0.5, 0.2866], ["O", "2c", 0.5, 0, 0.1482], ["Br", "1a", 0, 0, 0.4858], ["Br", "1b", 0.5, 0.5, 0.8034]], "relaxed_in": "r²SCAN+rVV10", "before_relaxation": {"source": "a calculated one from the Open Quantum Materials Database", "space_group": "P4mm", "cell": {"a": 3.876, "c": 8.59}, "sites": [["Sm", "1a", 0, 0, 0], ["Tb", "1b", 0.5, 0.5, 0.2724], ["O", "2c", 0.5, 0, 0.1421], ["Br", "1a", 0, 0, 0.4653], ["Br", "1b", 0.5, 0.5, 0.8112]]}}, "notes_on_the_results": {"notes": ["Through its 4 O and 4 Br, Sm shares faces with 4 Sm, edges with 4 Tb, and corners with 4 Sm. Through its 4 O and 4 Br, Tb shares faces with 4 Tb, edges with 4 Sm, and corners with 4 Tb.", "The strongest bonds, judged by their lengths, form layers, and the shortest contact between those is Br–Br at 3.76 Å.", "The formation energy is relative to rhombohedral Sm, hcp Tb (taken without spin, though weak 5d moments would lower that metal by about 20 meV per atom in r²SCAN with 4f frozen), O₂ molecules and solid Br₂.", "Holding 4f in the core leaves false steps in formation energy from one lanthanide to the next. In our tests against measurement, and relative to La₂O₃, the sesquioxides in plain r²SCAN are bound too weakly by 0.4 eV for each Pr, 0.25 for Nd and 0.1 for Sm, and too strongly by up to 0.1 for Tb to Er and 0.2 for Tm. Gd's and Lu's, with 4f in the valence, are 0.15 and 0.2 too weak on that scale. The steps are smaller in alloys. The energy above the hull mostly cancels these steps. A frozen 4f shell overstates the lanthanides' contraction. In our r²SCAN tests against measured cells, insulators' volumes were typically 2% too large with Pr or Nd and 1 to 2% too small with Dy to Tm, against 0.5% too large with Y, La or Lu. Sm's empty 4f level may really lie below the conduction band, and narrow the gap. Tb's filled 4f level can really lie above the anions' bands, and narrow the gap greatly. Tb₂O₃'s measured optical gap is 3.8 eV (quoted by Gillen et al., arXiv:1208.0503), while in our test HSE06 gave 5.1 with Tb's 4f shell frozen.", "No moments survive from a start with parallel spins.", "The band gap is direct, at Γ."]}, "run_times": {"relaxation_and_ground_state": ["The learned potential PET-OMat, first guess at the structure, which DFT may not use (6 atoms): 7 s on 4 vCPUs (AMD EPYC).", "Our DFT code, r²SCAN+rVV10 single point (6 atoms, 72 k-points, spin-polarised): 23 s on 4 vCPUs (Intel Xeon).", "Our DFT code, r²SCAN+rVV10 relaxation, 3 runs (6 atoms): from 10 s (72 k-points, 2 steps) to 27 s (72 k-points, 8 steps) on 4 vCPUs (Intel Xeon), summing to 54 s.", "Our DFT code, r²SCAN+rVV10 single point with band energies, 2 runs (6 atoms, 72 k-points): 9 s (bands at 10 k-points) and 26 s (bands at 69 k-points) on 4 vCPUs (Intel Xeon).", "Together these used 7.9 vCPU-minutes."]}}